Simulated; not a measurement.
{"material": "amorphous SiO₂/largely crystalline HfO₂ with an oxide layer of 50% Ce and 50% Dy", "family": "dipole layers between amorphous silica and largely crystalline hafnia", "design": {"dopant": "Ce", "codopant": "Dy", "share": 50}, "added_cations_1e14_per_cm2": {"Ce": 3.63, "Dy": 3.63}, "method": "Learned potentials made this structure. NEP89 quenched the two films, and PET-MAD relaxed them, and then, with every mass set to 25 u, melted the middle of the stack at 5000 K, held it at 3200 K for 4.5 ps, cooled it to 1400 K in 9 ps and then to 100 K, and relaxed it. r²SCAN in our DFT code at 500 eV (PAW, Γ point, dipole correction) then relaxed it for up to 12 steps, towards 0.12 eV/Å. Atoms tagged 0 stayed where the potentials put them, and those tagged 2 moved as one body. The undoped stacks' and crystalline oxides' values were calculated beforehand in our DFT code, with the same PAW files. A threshold shift is the vacuum step of a blank, which is the same stack with a layer of HfO₂, less this stack's. The learned potential is poor for open 4f shells, so it melted Y in place of Dy, and only the DFT relaxation tells the two apart. There Dy is trivalent, with its 4f electrons held in the core, so their levels are left out of the gap.", "check_against_measurements": "This method missed its check: for six elements, differences between mean shifts were 0.32 V off, where 0.25 was allowed and predicting no change gives 0.44. That supports a large change's direction, and not its size. The other quantities are unchecked. No measured shift was compared for Ce. Measured with Dy alone, in other stacks: about −0.25 V from a 1 nm cap, of which an unknown share reached the interface (Van Elshocht et al., Journal of Vacuum Science and Technology B 27, 209, 2009).", "limits": "There is no silicon channel, gate metal or fixed charge, and the layer was put at the interface by hand. The potentials have no explicit long-range electrostatics. PET-MAD's energies favour large dipoles more than r²SCAN's do, so it probably exaggerates differences between layers. The slab's free faces can set its gap. The melt's height is fixed by an assumed volume for each oxide, which the added thickness mostly repeats.", "note": "This is one small glass. Its step scatters from glass to glass by 0.6 to 1.2 V, depending on the layer, so only the mean of many is a prediction. A state's shares are as our DFT code divides it among the atoms, and another division would give other shares.", "caution": "Some of these results are doubtful; see the notes after them.", "zero_of_the_shifts": "The blank only adds HfO₂ to HfO₂, which should shift nothing, yet its vacuum step lies 0.26 ± 0.05 V from that of the stack with no layer, for an unknown cause. So the zero of these shifts is unsure by about that much, and those from the blank were mostly more negative than the measured ones.", "threshold_shift_of_all_cells_V": {"mean": -0.493, "standard_error": 0.064, "cells": 121, "mean_from_the_stack_with_no_layer": -0.224}, "r2SCAN": {"vacuum_step_hafnia_less_silica_eV": 0.318, "slab_gap_eV": 0.772, "highest_filled_state_shares": {"Si": 0.0, "O": 0.95, "Hf": 0.04, "Ce": 0.0, "Dy": 0.0}, "lowest_empty_state_shares": {"Si": 0.0, "O": 0.04, "Hf": 0.0, "Ce": 0.96, "Dy": 0.0}, "threshold_shift_V": -1.722, "largest_force_left_eV_per_angstrom": 0.116, "dopants": {"Ce": {"effective_coordination_number": 3.91, "oxygen_bond_angstrom": 2.178, "share_of_its_oxygens_on_Si": 0.44, "share_of_its_oxygens_on_Hf": 0.5}, "Dy": {"effective_coordination_number": 5.27, "oxygen_bond_angstrom": 2.254, "share_of_its_oxygens_on_Si": 0.37, "share_of_its_oxygens_on_Hf": 0.63}}, "Si_O_Si_bridges": 42, "oxygens_on_one_Si": 12, "O_O_bonds": 0}, "structure_from_the_learned_potentials": {"cell_angstrom": [10.5, 10.5, 29.0], "elements": "Si O Si O O Si Si O Si O O O O Si O Si O O O O Si O Si O O Si Si Si O O O O Si O O Si O O O Si O O O Si O Si O O O O O O O Si Si O O O O O O O Si Si Si O Si O O Si O O O Hf O O O Hf Hf O Hf O O O O O O O O O O Hf O O O Hf O O O Hf O O O O O Hf O O O Hf O Hf O Hf Hf O Hf O O O O O Hf Hf O Hf Hf O O O Hf O Hf Hf O O Hf O O O Hf O Hf Hf O O Ce Ce O O O O O Ce O O Dy Ce O O O O Dy O Dy Dy", "tags": "0000110001101111111110100001111010101101010011010100110011100000000011001221112122121221222111111121221122212212212212111222111122122112212221111111111111111111111111", "positions_angstrom": [[4.75, 7.036, 8.49], [2.42, 5.132, 5.744], [0.911, 1.338, 6.009], [9.968, 1.146, 5.24], [9.185, 9.778, 18.049], [7.292, 5.651, 9.15], [4.015, 5.354, 6.122], [6.361, 6.863, 8.7], [9.177, 10.267, 5.673], [8.029, 9.253, 10.498], [3.777, 9.468, 11.429], [8.077, 5.046, 7.843], [4.187, 6.027, 17.904], [3.644, 9.343, 9.788], [6.683, 9.755, 18.279], [8.915, 7.88, 10.6], [4.921, 4.9, 12.017], [8.189, 6.409, 10.311], [4.498, 0.132, 9.139], [2.106, 8.968, 9.224], [2.004, 4.751, 9.264], [4.184, 5.686, 7.731], [4.917, 9.11, 12.621], [8.884, 2.545, 7.955], [4.571, 6.675, 5.334], [6.017, 2.934, 6.097], [1.333, 4.062, 6.338], [8.194, 0.374, 10.502], [10.112, 7.98, 9.529], [10.232, 5.385, 12.567], [5.64, 7.66, 12.256], [9.097, 10.41, 7.313], [0.645, 4.117, 12.111], [2.568, 8.235, 5.353], [8.202, 1.083, 11.974], [8.727, 3.839, 6.982], [7.634, 3.392, 12.843], [6.986, 1.084, 9.649], [7.56, 3.459, 5.892], [2.017, 4.677, 14.787], [10.188, 4.301, 6.344], [6.312, 4.56, 9.842], [1.618, 2.688, 5.503], [0.97, 7.788, 8.706], [1.564, 6.287, 8.911], [8.883, 2.328, 12.931], [4.386, 8.223, 7.43], [10.204, 2.816, 12.118], [6.209, 0.022, 7.349], [9.59, 0.755, 9.748], [0.701, 8.116, 7.171], [10.209, 9.089, 5.152], [1.129, 4.258, 10.548], [4.888, 4.117, 10.578], [6.171, 10.5, 5.719], [0.667, 1.459, 7.609], [9.377, 7.797, 12.139], [3.518, 4.696, 9.884], [4.175, 7.699, 9.826], [5.818, 1.536, 5.257], [7.659, 10.104, 5.143], [1.819, 3.884, 7.859], [4.148, 8.184, 5.807], [5.887, 1.155, 8.458], [1.2, 8.951, 5.867], [4.926, 4.071, 5.704], [9.696, 1.158, 8.199], [5.078, 9.391, 5.218], [4.896, 2.555, 10.811], [0.067, 6.971, 12.923], [1.77, 10.483, 5.879], [5.759, 2.565, 7.668], [4.095, 2.702, 17.908], [4.271, 2.502, 23.433], [0.271, 9.506, 21.844], [6.665, 7.846, 20.099], [4.18, 0.794, 19.774], [5.231, 9.52, 19.695], [6.937, 7.752, 22.33], [1.304, 9.276, 18.283], [4.274, 6.001, 23.432], [3.128, 0.753, 23.855], [7.878, 4.355, 16.316], [5.57, 7.751, 23.802], [9.669, 5.323, 17.874], [0.273, 6.004, 21.844], [5.522, 9.505, 21.846], [6.708, 2.518, 18.167], [0.318, 4.252, 23.799], [8.047, 2.502, 22.041], [8.05, 6.003, 22.039], [7.788, 8.002, 18.141], [4.155, 7.685, 20.01], [9.361, 0.776, 20.114], [6.663, 4.219, 20.163], [5.435, 6.036, 19.693], [7.026, 6.001, 18.381], [1.384, 0.765, 20.081], [8.378, 4.252, 23.852], [0.062, 5.918, 19.678], [5.519, 2.504, 21.846], [3.129, 7.753, 23.854], [2.929, 4.035, 15.956], [6.307, 7.846, 16.586], [0.268, 2.501, 21.842], [9.523, 2.501, 23.429], [3.127, 4.253, 23.857], [4.143, 4.324, 19.873], [5.569, 4.251, 23.802], [9.526, 9.501, 23.433], [9.388, 7.644, 19.564], [9.522, 6.001, 23.43], [0.321, 0.753, 23.801], [8.034, 4.205, 18.46], [1.686, 4.253, 22.328], [2.799, 9.503, 22.042], [2.755, 4.274, 18.378], [5.522, 6.002, 21.845], [1.132, 0.518, 16.224], [1.359, 7.729, 20.248], [9.392, 4.169, 20.026], [8.38, 0.754, 23.857], [4.273, 9.503, 23.431], [6.936, 0.752, 22.331], [1.388, 2.702, 18.078], [10.447, 9.463, 19.746], [9.347, 5.778, 15.88], [9.276, 2.345, 18.029], [2.796, 2.503, 22.044], [2.8, 6.001, 22.042], [5.26, 2.532, 19.685], [5.569, 0.754, 23.804], [1.686, 0.752, 22.327], [2.678, 7.725, 18.61], [9.185, 7.59, 16.692], [8.048, 9.503, 22.048], [1.688, 7.752, 22.328], [6.661, 0.852, 20.246], [8.379, 7.75, 23.856], [0.32, 7.754, 23.8], [6.935, 4.252, 22.328], [8.126, 6.312, 14.334], [7.956, 0.82, 18.685], [0.127, 2.485, 19.738], [2.708, 6.093, 14.386], [5.46, 5.573, 14.754], [6.878, 5.727, 13.008], [4.484, 7.537, 15.938], [1.464, 4.188, 20.158], [5.81, 10.362, 12.918], [0.094, 7.274, 14.497], [1.881, 4.015, 13.206], [9.271, 1.873, 14.4], [3.431, 6.68, 12.474], [0.471, 4.535, 15.367], [3.981, 9.3, 18.04], [0.014, 2.321, 16.158], [5.451, 3.81, 16.099], [5.37, 2.538, 14.648], [3.967, 8.529, 13.836], [1.449, 7.262, 12.106], [2.441, 7.834, 16.482], [2.629, 0.714, 18.129], [1.598, 5.987, 18.333], [0.498, 8.908, 16.212], [5.891, 1.933, 12.635]]}, "structure_after_r2SCAN": {"cell_angstrom": [10.5, 10.5, 29.0], "elements": "Si O Si O O Si Si O Si O O O O Si O Si O O O O Si O Si O O Si Si Si O O O O Si O O Si O O O Si O O O Si O Si O O O O O O O Si Si O O O O O O O Si Si Si O Si O O Si O O O Hf O O O Hf Hf O Hf O O O O O O O O O O Hf O O O Hf O O O Hf O O O O O Hf O O O Hf O Hf O Hf Hf O Hf O O O O O Hf Hf O Hf Hf O O O Hf O Hf Hf O O Hf O O O Hf O Hf Hf O O Ce Ce O O O O O Ce O O Dy Ce O O O O Dy O Dy Dy", "tags": "0000110001101111111110100001111010101101010011010100110011100000000011001221112122121221222111111121221122212212212212111222111122122112212221111111111111111111111111", "positions_angstrom": [[4.75, 7.036, 8.49], [2.42, 5.132, 5.744], [0.911, 1.338, 6.009], [9.968, 1.146, 5.24], [9.133, 9.768, 17.726], [7.278, 5.636, 9.138], [4.015, 5.354, 6.122], [6.361, 6.863, 8.7], [9.177, 10.267, 5.673], [7.972, 9.195, 10.386], [3.782, 9.515, 11.343], [8.077, 5.046, 7.843], [4.151, 5.916, 17.578], [3.618, 9.358, 9.727], [6.614, 9.739, 17.984], [8.89, 7.856, 10.527], [4.865, 4.709, 11.97], [8.183, 6.372, 10.294], [4.468, 0.13, 9.065], [2.073, 8.988, 9.2], [1.98, 4.76, 9.23], [4.184, 5.686, 7.731], [4.91, 9.028, 12.483], [8.884, 2.545, 7.955], [4.571, 6.675, 5.334], [6.017, 2.934, 6.097], [1.333, 4.062, 6.338], [8.189, 0.303, 10.449], [10.071, 7.942, 9.446], [10.163, 5.367, 12.393], [5.583, 7.564, 12.076], [9.097, 10.41, 7.313], [0.554, 4.077, 11.962], [2.568, 8.235, 5.353], [8.18, 0.963, 11.928], [8.727, 3.839, 6.982], [7.55, 3.288, 12.676], [6.996, 1.054, 9.626], [7.56, 3.459, 5.892], [1.95, 4.61, 14.567], [10.188, 4.301, 6.344], [6.276, 4.56, 9.807], [1.618, 2.688, 5.503], [0.97, 7.788, 8.706], [1.579, 6.297, 8.878], [8.816, 2.253, 12.817], [4.386, 8.223, 7.43], [10.114, 2.78, 11.993], [6.209, 0.022, 7.349], [9.595, 0.711, 9.733], [0.701, 8.116, 7.171], [10.209, 9.089, 5.152], [1.033, 4.207, 10.411], [4.851, 4.041, 10.486], [6.171, 10.5, 5.719], [0.667, 1.459, 7.609], [9.436, 7.861, 12.028], [3.477, 4.713, 9.885], [4.118, 7.693, 9.793], [5.818, 1.536, 5.257], [7.659, 10.104, 5.143], [1.819, 3.884, 7.859], [4.148, 8.184, 5.807], [5.887, 1.155, 8.458], [1.2, 8.951, 5.867], [4.926, 4.071, 5.704], [9.696, 1.158, 8.199], [5.078, 9.391, 5.218], [4.884, 2.465, 10.572], [0.073, 6.936, 12.751], [1.77, 10.483, 5.879], [5.759, 2.565, 7.668], [4.057, 2.702, 17.61], [4.171, 2.476, 23.127], [0.17, 9.48, 21.538], [6.578, 7.825, 19.782], [4.103, 0.759, 19.451], [5.16, 9.486, 19.394], [6.837, 7.726, 22.024], [1.239, 9.272, 18.006], [4.173, 5.975, 23.126], [3.028, 0.727, 23.549], [7.76, 4.381, 16.007], [5.47, 7.724, 23.496], [9.618, 5.269, 17.582], [0.173, 5.978, 21.538], [5.421, 9.479, 21.54], [6.634, 2.506, 17.841], [0.218, 4.226, 23.493], [7.947, 2.476, 21.735], [7.949, 5.976, 21.733], [7.71, 7.985, 17.848], [4.072, 7.635, 19.686], [9.261, 0.751, 19.812], [6.582, 4.177, 19.847], [5.359, 5.998, 19.399], [6.962, 5.972, 18.098], [1.289, 0.735, 19.768], [8.277, 4.226, 23.546], [-0.023, 5.896, 19.395], [5.418, 2.477, 21.54], [3.029, 7.727, 23.548], [2.862, 3.928, 15.694], [6.291, 7.825, 16.294], [0.168, 2.475, 21.536], [9.422, 2.475, 23.123], [3.026, 4.227, 23.551], [4.061, 4.282, 19.611], [5.468, 4.225, 23.496], [9.425, 9.475, 23.127], [9.314, 7.619, 19.247], [9.422, 5.975, 23.124], [0.221, 0.727, 23.495], [7.957, 4.18, 18.182], [1.586, 4.226, 22.022], [2.699, 9.477, 21.736], [2.677, 4.249, 18.139], [5.421, 5.976, 21.539], [1.1, 0.505, 15.957], [1.26, 7.708, 19.942], [9.3, 4.146, 19.738], [8.279, 0.728, 23.551], [4.173, 9.476, 23.125], [6.836, 0.726, 22.025], [1.343, 2.662, 17.814], [10.358, 9.452, 19.456], [9.295, 5.766, 15.634], [9.213, 2.333, 17.737], [2.696, 2.477, 21.738], [2.7, 5.975, 21.736], [5.194, 2.49, 19.402], [5.469, 0.728, 23.498], [1.585, 0.726, 22.021], [2.565, 7.709, 18.332], [9.126, 7.56, 16.423], [7.948, 9.477, 21.742], [1.587, 7.726, 22.022], [6.579, 0.838, 19.925], [8.278, 7.724, 23.55], [0.22, 7.728, 23.494], [6.835, 4.226, 22.022], [8.118, 6.373, 14.064], [7.884, 0.8, 18.371], [0.042, 2.459, 19.456], [2.63, 6.037, 14.202], [5.351, 5.587, 14.501], [6.819, 5.588, 12.914], [4.415, 7.534, 15.763], [1.371, 4.164, 19.858], [5.857, 10.234, 12.816], [0.114, 7.22, 14.316], [1.832, 3.97, 12.994], [9.185, 1.818, 14.284], [3.436, 6.562, 12.347], [0.406, 4.492, 15.11], [3.925, 9.242, 17.722], [0.011, 2.311, 15.946], [5.348, 3.756, 15.909], [5.267, 2.487, 14.416], [3.922, 8.437, 13.653], [1.461, 7.154, 11.911], [2.323, 7.81, 16.225], [2.547, 0.672, 17.842], [1.539, 5.953, 18.054], [0.403, 8.919, 15.964], [5.831, 1.816, 12.469]]}, "notes_on_the_results": {"known_limit": "Where our DFT code holds a lanthanide's 4f shell in the core, it uses pslibrary's PAW files with an added f projector. That projector was set by agreement with VASP, so a repeat in VASP isn't wholly independent. "}, "run_times": ["melt and quench of 2 cells with the learned potential PET-MAD, 64 runs (166 atoms): 2,069 to 6,482 s each on 4 vCPUs (AMD EPYC, Intel Xeon).", "r²SCAN relaxation in our DFT code, 128 runs (166 atoms): 449 to 12,205 s each on 16 vCPUs (AMD EPYC, Intel Xeon).", "HSE06 single point in our DFT code, 3 runs (166 atoms): 586 to 864 s each on 16 vCPUs (AMD EPYC, Intel Xeon)."]}